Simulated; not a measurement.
{"formula": "AlGeP", "space_group": "P3m1", "property": "electronic permittivity and Born charges", "method": {"name": "HSE06 perturbation theory, with the ions held, on the structure from r²SCAN", "program": "dft", "known_error": "In our tests of HSE06 on 19 crystals without moments, the electronic permittivity was typically 2% from the measured one, and at worst 35% too low."}, "notes": ["Those differ slightly, which adds to the error of any difference between the runs, and can by itself fail a check.", "The indices and the reflectance, at normal incidence, hold well below the gap and above the vibrations, and the polarisability is by Clausius and Mossotti's relation. A single permittivity is a mean over directions, and the single index and the reflectance follow from the mean electronic permittivity. The principal indices are listed lowest first, and the birefringence is their spread.", "Tensors have x along a and y in the plane of a and b, and a Born tensor is that of the atom at its site's listed position, with a row for each direction of the field. An element's sites are numbered in the structure's order.", "The structure's stability wasn't tested in HSE06."], "caution": "Some of these results are doubtful; see the notes after them.", "values": {"electronic_permittivity": 9.45, "refractive_index": 3.07, "principal_refractive_indices": [3.033, 3.094, 3.094], "birefringence": 0.061, "reflectance_below_the_gap": 0.259, "electronic_polarisability_Å3_per_formula_unit": 11.3, "electronic_permittivity_tensor": [[9.57, 0, 0], [0, 9.57, 0], [0, 0, 9.2]], "born_charges_e": [{"site": "Al1", "mean": 2.03, "tensor": [[2.03, 0, 0], [0, 2.03, 0], [0, 0, 2.02]]}, {"site": "Al2", "mean": 2.37, "tensor": [[2.25, 0, 0], [0, 2.25, 0], [0, 0, 2.62]]}, {"site": "Ge1", "mean": -0.44, "tensor": [[-0.29, 0, 0], [0, -0.29, 0], [0, 0, -0.72]]}, {"site": "Ge2", "mean": 0.7, "tensor": [[0.51, 0, 0], [0, 0.51, 0], [0, 0, 1.09]]}, {"site": "P1", "mean": -2.46, "tensor": [[-2.31, 0, 0], [0, -2.31, 0], [0, 0, -2.76]]}, {"site": "P2", "mean": -2.21, "tensor": [[-2.18, 0, 0], [0, -2.18, 0], [0, 0, -2.25]]}]}, "structure": {"cell": {"a": 3.92, "c": 9.641}, "sites": [["Al", "1a", 0, 0, 0], ["Al", "1b", "1/3", "2/3", 0.3268], ["Ge", "1a", 0, 0, 0.7411], ["Ge", "1c", "2/3", "1/3", 0.6521], ["P", "1b", "1/3", "2/3", 0.0816], ["P", "1c", "2/3", "1/3", 0.4067]], "relaxed_in": "r²SCAN", "starting_structure": "a calculated one from the Alexandria database"}, "ground_state": {"method": "r²SCAN", "program": "dft", "energy_above_hull_meV_per_atom": 63, "magnetic_order": "none"}, "notes_on_the_results": {"notes": ["The field's first k-mesh was too coarse, so HSE06's response is from a finer one.", "Where the gap without exact exchange is narrow or closed, as it is here, HSE06's electronic permittivity can be far off.", "The remaining notes are on the crystal's structure and ground state.", "At its size, the gap in r²SCAN is typically 20 to 40% too narrow, by our tests, and can be under half the real one."]}, "run_times": {"this_property": ["HSE06 single point (6 atoms, 72 k-points): 10 s on 16 vCPUs (AMD EPYC).", "HSE06 DFPT permittivity and Born charges with their ground state (6 atoms, 72 k-points): 2.6 min on 16 vCPUs (AMD EPYC).", "HSE06 DFPT permittivity and Born charges with their ground state (6 atoms, 243 k-points, 1,176-point k-mesh for the field's response in a reduced basis, 3,200-point k-mesh for the sum of the electric susceptibility, 3×3×3 k-mesh for the exact exchange in that response): 7.2 min on 32 vCPUs (AMD EPYC).", "r²SCAN DFPT permittivity and Born charges with their ground state (6 atoms, 72 k-points): 29 s on 4 vCPUs (AMD EPYC).", "r²SCAN DFPT permittivity and Born charges with their ground state (6 atoms, 243 k-points, 1,125-point k-mesh for the density and further k-points of its own for the field's response): 33 s on 16 vCPUs (AMD EPYC).", "Together these used 4.7 vCPU-hours."]}}